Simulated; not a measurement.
{"formula": "Rb2TlMnCl6", "space_group": "P-1", "property": "altermagnetism and spin splitting", "method": {"name": "r²SCAN+U+rVV10 (U = 1.7 eV on Mn)", "program": "dft", "known_error": "Its classing of a given order agreed with a second analysis for all 137 antiferromagnets in our tests, so it is as sure as the calculated order and structure."}, "notes": ["These values belong to the calculated collinear order, which may well not be the real one, and another order would have others.", "In the calculated order, spins are opposed in all of the Mn–Mn pairs at 7.23 Å and in none at 7.27 Å. The real crystal's pattern can be another.", "The values leave out spin–orbit coupling.", "The remaining notes are on the crystal's structure and ground state.", "r²SCAN+U+rVV10 can choose the wrong magnetic order, or give one to a crystal that really has none."], "caution": "The crystal's structure or ground state is in some doubt; see the notes after the results.", "structure": {"cell": {"a": 7.265, "b": 7.399, "c": 12.771, "alpha": 89.22, "beta": 73.78, "gamma": 60.77}, "sites": [["Rb", "2i", 0.2425, 0.375, 0.1195], ["Rb", "2i", 0.2579, 0.8745, 0.6295], ["Tl", "1a", 0, 0, 0], ["Tl", "1g", 0, 0.5, 0.5], ["Mn", "2i", 0.4916, 0.75, 0.2547], ["Cl", "2i", 0.2035, 0.8369, 0.1709], ["Cl", "2i", 0.2155, 0.3468, 0.6505], ["Cl", "2i", 0.2561, 0.1093, 0.3787], ["Cl", "2i", 0.2721, 0.5967, 0.8585], ["Cl", "2i", 0.3075, 0.608, 0.4032], ["Cl", "2i", 0.3341, 0.0994, 0.8802]], "relaxed_in": "r²SCAN+U+rVV10 (U = 1.7 eV on Mn)", "starting_structure": "a calculated one from the Open Quantum Materials Database"}, "values": {"is_altermagnet": false, "largest_spin_moment_within_a_sphere_μB": 4.31}, "ground_state": {"method": "r²SCAN+U+rVV10", "program": "dft", "energy_above_hull_meV_per_atom": 47, "magnetic_order": "antiferromagnetic", "kind_of_order_is_decided_in_this_method": false}, "notes_on_the_results": {"notes": ["It isn't an altermagnet, since a translation takes one spin's atoms to the other's, which makes the two spins' bands the same at every k-point. None of the orders that were searched is one.", "The remaining notes are on the crystal's structure and ground state.", "The crystal's relaxation began in space group R-3 with 10 atoms in the primitive cell, and didn't keep that symmetry.", "The magnetic order is undecided, since the orders that were compared may have ended in different structures or states.", "Against the structure on which the magnetic orders were first compared, the lowest one's relaxation strains the crystal by up to 2.8% and shifts atoms by up to 0.50 Å.", "The ground state's Fermi level lies about 0.7 eV below a gap of about 2.9 eV, with 4 holes between them for every 40 atoms.", "The crystal comes out as a metal with its U, which suits insulators: a U favours moments, and an order of charges or orbitals that would open a gap can be missed."]}}